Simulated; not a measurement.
{"formula": "Sc4Pd2PtAu", "space_group": "R-3m", "property": "plasma frequency and Fermi velocity", "method": {"name": "r²SCAN", "program": "The DFT code and BoltzTraP2 26.3.1", "known_error": "In our tests on 28 metals, its plasma frequencies missed the measured ones by 13% in the median and were mostly too high, most of all in the magnets Fe and FeSn, at 1.7 and 2.6 times the measured."}, "notes": ["BoltzTraP2 interpolated the bands from 1030 irreducible k-points. The sums over the Fermi surface are at 300 K, without spin–orbit coupling. The plasma frequency is Drude's, unscreened. All electrons are taken to have one mean free path λ, which isn't calculated. Correlations that make electrons heavier are left out."], "values": {"plasma_frequency_eV": 5.13, "rms_fermi_velocity_1e5_m_per_s": 5.86, "resistivity_times_mean_free_path_1e-16_ohm_m2": 11.6, "lowest_plasma_frequency_eV": 5.1, "highest_plasma_frequency_eV": 5.15, "resistivity_times_mean_free_path_along_best_axis_1e-16_ohm_m2": 11.5, "resistivity_times_mean_free_path_along_worst_axis_1e-16_ohm_m2": 11.7}, "structure": {"cell": {"a": 4.684, "c": 22.99}, "sites": [["Sc", "6c", 0, 0, 0.1226], ["Sc", "6c", 0, 0, 0.3731], ["Pd", "6c", 0, 0, 0.2512], ["Pt", "3a", 0, 0, 0], ["Au", "3b", 0, 0, 0.5]], "relaxed_in": "r²SCAN", "starting_structure": "a calculated one from the Alexandria database"}, "ground_state": {"method": "r²SCAN", "program": "dft", "energy_above_hull_meV_per_atom": 3, "magnetic_order": "none"}, "notes_on_the_results": {"notes": ["The plasma frequency is 5.15 eV in the ab plane and 5.10 along c, with a root mean square of 5.13. On their own k-mesh, these sums have 0.53 states per eV and atom at the Fermi level.", "The resistivity times λ is 11.5 × 10⁻¹⁶ Ω m² in the ab plane and 11.7 along c, with a harmonic mean of 11.6."]}, "run_times": {"this_property": ["r²SCAN single point with band energies, 2 runs (8 atoms, 338 k-points): 15 s (bands at 58 k-points) and 21 s (bands at 144 k-points) on 4 vCPUs (AMD EPYC).", "r²SCAN single point with band energies, 5 runs (8 atoms, 338 k-points): from 13 s (bands at 320 k-points) to 24 s (bands at 1,030 k-points) on 16 vCPUs (AMD EPYC), summing to 85 s.", "BoltzTraP2, band interpolation and Boltzmann transport, 4 runs (8 atoms, 6 bands): from 9 s (58 irreducible k-points) to 15 s (1,030 irreducible k-points) on 4 vCPUs (AMD EPYC), summing to 44 s.", "Together these used 28 vCPU-minutes."]}}